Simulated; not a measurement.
{"formula": "C10H18N2O7", "space_group": "Pc", "property": "refractive index and optical absorption", "method": {"name": "r²SCAN+rVV10 by independent particles, moved to HSE06's gap, without excitons, local fields, phonons or spin–orbit coupling", "program": "dft", "known_error": "In our tests on 54 crystals with direct gaps over 1.2 eV, it missed the refractive index measured below the gap by 3% on average, while Abbe numbers were about a quarter too high, and absorption near the edge was often only half the measured."}, "notes": ["Local fields would lower the index and the absorption most for light polarised perpendicular to its chains.", "The onsets share the error of HSE06's gap. In our tests on 19 crystals other than halides to which it gave over 6 eV, HSE06 missed the measured gap, mostly an edge of absorption, by 0.65 eV on average, and was usually too narrow.", "Coordinates of k are in the reciprocal axes of the conventional cell.", "The remaining notes are on the crystal's structure and ground state.", "The gap in r²SCAN+rVV10 is typically 20 to 30% too narrow, by our tests."], "structure": {"cell": {"a": 7.043, "b": 8.059, "c": 10.266, "beta": 105.71}, "sites": [["C", "2a", 0, 0.0201, 0], ["C", "2a", 0.0964, 0.1317, 0.9198], ["C", "2a", 0.2493, 0.4444, 0.1336], ["C", "2a", 0.2821, 0.3743, 0.2753], ["C", "2a", 0.4901, 0.0973, 0.7612], ["C", "2a", 0.516, 0.2171, 0.4533], ["C", "2a", 0.6304, 0.4606, 0.3422], ["C", "2a", 0.6625, 0.1207, 0.8877], ["C", "2a", 0.7229, 0.152, 0.509], ["C", "2a", 0.7851, 0.4278, 0.2666], ["H", "2a", 0.0358, 0.2576, 0.91], ["H", "2a", 0.0817, 0.0963, 0.5235], ["H", "2a", 0.1575, 0.1217, 0.748], ["H", "2a", 0.1841, 0.268, 0.2721], ["H", "2a", 0.252, 0.1407, 0.9763], ["H", "2a", 0.2522, 0.4659, 0.3457], ["H", "2a", 0.4065, 0.1181, 0.4301], ["H", "2a", 0.4816, 0.2972, 0.5295], ["H", "2a", 0.5169, 0.2351, 0.2554], ["H", "2a", 0.5453, 0.4292, 0.8023], ["H", "2a", 0.6121, 0.1566, 0.9754], ["H", "2a", 0.7008, 0.4813, 0.4495], ["H", "2a", 0.7321, 0.0913, 0.6051], ["H", "2a", 0.7519, 0.2214, 0.8648], ["H", "2a", 0.7993, 0.0892, 0.3356], ["H", "2a", 0.8312, 0.2516, 0.5279], ["H", "2a", 0.9914, 0.0786, 0.0939], ["H", "2a", 0.9904, 0.4761, 0.6514], ["O", "2a", 0.0713, 0.0588, 0.7908], ["O", "2a", 0.0776, 0.4871, 0.5817], ["O", "2a", 0.3748, 0.4311, 0.0723], ["O", "2a", 0.3717, 0.2167, 0.7345], ["O", "2a", 0.4829, 0.0324, 0.1924], ["O", "2a", 0.8283, 0.2822, 0.2457], ["O", "2a", 0.8592, 0.4421, 0.7308], ["N", "2a", 0.4903, 0.3178, 0.3271], ["N", "2a", 0.7927, 0.0273, 0.4235]], "relaxed_in": "r²SCAN+rVV10", "starting_structure": "a measured one from the Crystallography Open Database"}, "values": {"refractive_index_at_long_wavelengths": 1.62, "electronic_permittivity": 2.61, "refractive_index_at_589_nm": 1.63, "refractive_index_at_589_nm_by_polarisation": {"at 32° from c": 1.59, "at 16° from a": 1.65, "along b": 1.65}, "birefringence_at_long_wavelengths": 0.063, "birefringence_at_589_nm": 0.067, "abbe_number": 69, "onset_of_direct_absorption_at_1_per_μm_eV": 6.8, "onset_above_band_gap_eV": 0.11, "onset_of_direct_absorption_at_10_per_μm_eV": 7.51, "direct_absorption_at_589_nm_per_μm": 0, "efficiency_of_an_ideal_solar_cell_0.5_μm_thick_by_direct_absorption_percent": 0.0}, "ground_state": {"method": "r²SCAN+rVV10", "program": "dft", "energy_above_hull_meV_per_atom": 168, "magnetic_order": "none"}, "notes_on_the_results": {"notes": ["Every transition is moved up by 1.38 eV, which makes the least direct gap 6.72 eV, as in HSE06. The band gap in HSE06 is 6.69 eV, and without phonons nothing is absorbed between the two.", "The transition across r²SCAN+rVV10's least direct gap, at the zone-boundary point k = (0, 0.5, 0), is weak: its Kane energy 2|p|²/m is 0.02 eV, as a mean over polarisations. That is summed over the 2 transitions within about 0.03 eV of the lowest. The first transition at that point whose mean Kane energy is 1 eV or more lies 1.21 eV higher.", "Some polarisation reaches 1 per μm at 6.78 eV, and at 6.99 eV all of them do, a spread of 0.21 eV. The first polarisation lies at 16° from a and the last at 30° from a, 46° apart.", "Up to 14 eV, the mean ε₂, smoothed, has peaks of 2.9 at 8.4 eV and 2.3 at 10.4 eV."]}, "run_times": {"this_property": ["HSE06 single point with band energies (74 atoms, 12 k-points, bands at 7 k-points): 1.9 min on 16 vCPUs (AMD EPYC).", "r²SCAN+rVV10 single point with independent-particle optics, 2 runs (74 atoms, 30 k-points): 63 s (1 k-point for the optics, 110 empty bands) and 12 min (154 empty bands) on 16 vCPUs (AMD EPYC).", "Together these used 3.9 vCPU-hours."]}}